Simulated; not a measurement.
{"formula": "SrCd3Br8", "space_group": "R-3m", "property": "band gap", "method": {"name": "HSE06, without phonons or spin–orbit coupling, but for the values that name the coupling", "program": "dft", "known_error": "In our tests on 31 oxides and halides of Zn, Cd, Ga, In, Ge, Sn or Sb, HSE06's gap was nearly always narrower than the measured one, by 0.55 eV on average."}, "notes": ["HSE06's band edges were sought on its k-mesh, at points where the ground state's bands lie at or near their edges, and where its own levels pointed to a narrower gap. So a place that symmetry doesn't fix is usually taken from those bands, and is only rough.", "The change that spin–orbit coupling makes to the gap is from HSE06 made self-consistent with it.", "Coordinates of k are in the reciprocal axes of the conventional cell."], "values": {"band_gap_eV": 3.96, "gap_type": "indirect, but nearly direct", "valence_top_at": "near k = (0.2, 0.4, 1)", "conduction_bottom_at": "Γ", "least_direct_gap_eV": 3.98, "least_direct_gap_at": "Γ", "band_gap_with_spin_orbit_eV": 3.82, "gap_type_with_spin_orbit": "direct", "valence_top_with_spin_orbit_at": "Γ", "least_direct_gap_with_spin_orbit_eV": 3.82}, "structure": {"cell": {"a": 8.217, "c": 18.88}, "sites": [["Sr", "3a", 0, 0, 0], ["Cd", "9e", 0.5, 0, 0], ["Br", "6c", 0, 0, 0.2513], ["Br", "18h", 0.155, 0.845, 0.5827]], "relaxed_in": "r²SCAN+rVV10", "starting_structure": "a calculated one from the Alexandria database"}, "ground_state": {"method": "r²SCAN+rVV10", "program": "dft", "energy_above_hull_meV_per_atom": 38, "band_gap_eV": 3.31, "magnetic_order": "none"}, "run_times": {"this_property": ["HSE06 single point with band energies (12 atoms, 16 k-points, bands at 4 k-points): 25 s on 16 vCPUs (Intel Xeon).", "r²SCAN+SOC single point with band energies (12 atoms, 3×3×3 k-mesh, with a search for the band edges over many further k-points): 16 s on 16 vCPUs (Intel Xeon).", "HSE06+SOC single point with band energies (12 atoms, 16 k-points, bands at 1 k-point): 53 s on 32 vCPUs (Intel Xeon).", "r²SCAN single point, 2 runs (12 atoms): 11 s (3×3×3 k-mesh) and 19 s (5×5×5 k-mesh) on 4 vCPUs (Intel Xeon).", "r²SCAN single point with band energies, 2 runs (12 atoms, 3×3×3 k-mesh): 19 s (bands at 24 k-points) and 21 s (bands at 42 k-points) on 4 vCPUs (Intel Xeon).", "Together these used 44 vCPU-minutes."]}}